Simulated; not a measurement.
{"formula": "SrPd2Sb2", "space_group": "I4/mmm", "property": "orbital make-up of the electronic states", "method": {"name": "r²SCAN, with Löwdin's projections of the states", "program": "our DFT code", "known_error": "In our tests on 61 crystals, our DFT code and VASP agreed within 0.05 eV on a centre and 1 point on a share nine times in ten, but another choice of orbitals often changes a share by 10 to 60% of itself, and typically moves a centre by 0.1 eV, or by 0.3 for an early metal's d and 0.7 for a metal's p."}, "notes": ["Our DFT code projects the states on free atoms' orbitals, made orthogonal by Löwdin's method, and our own script averages over energy, so counts and shares are approximate.", "A shell's centre is the mean energy of the middle 80% of its filled states, over all its element's atoms, and its marks are the means around their 10% and 90% points. Its count includes its share of the bonds, so a formally empty shell has one too.", "Energies are from the Fermi level, and states are counted down to −12 eV, or −17 for Sb 5s and Sb 5p. A shell may have gaps between its marks, so its centre is a mean and needn't be a level. Weight in a distant band can pull a mark far out, and the centre too.", "Densities of states are of both spins, and are converged to about 5%, except beside narrow peaks and in dips. Those at the Fermi level are averaged over about 0.1 eV, so beside a steep edge they take in its tail.", "The rest of the states lies in shells that aren't named, such as most elements' outer s, or in no orbital, as between the atoms. Most metals' empty p shells aren't projected on, so their neighbours' counts and shares take in part of that weight.", "The empty d shell of Sr is projected on for the shares, and not for the counts.", "The d shell of Sr is wide enough to take in part of the neighbours' states, so its weight at the Fermi level can be too high.", "These states are calculated without spin–orbit coupling, which would split Sb 5p.", "The remaining notes are on the crystal's structure and ground state.", "A real form can lie above another if it is made at high pressure or temperature. DFT can also misrank two forms, as r²SCAN puts rutile above anatase, and hcp Co above bcc."], "caution": "The crystal's structure or ground state is in some doubt; see the notes after the results.", "values": {"filled_shells": {"Pd 4d": {"electrons_per_atom": 9.4, "centre_eV": -3.22, "lower_mark_eV": -4.7, "upper_mark_eV": -1.5}, "Sb 5s": {"electrons_per_atom": 1.7, "centre_eV": -9.9, "lower_mark_eV": -11.2, "upper_mark_eV": -4.2}, "Sb 5p": {"electrons_per_atom": 3.7, "centre_eV": -3.46, "lower_mark_eV": -5.5, "upper_mark_eV": -0.7}}, "states_at_the_fermi_level_per_eV_per_atom": 0.36, "mean_states_per_eV_per_atom_in_ranges_from_the_fermi_level": {"−1.5 to 0 eV": 0.6, "−0.3 to 0 eV": 0.39, "0 to 0.3 eV": 0.36, "0 to 1.5 eV": 0.3}, "shares_at_the_fermi_level_percent": {"Sb 5p": 42, "Pd 4d": 30, "Sr 4d": 15, "Sb 5s": 5, "the rest": 8}, "states_at_the_fermi_level_per_eV_per_atom_of_its_element": {"Sr 4d": 0.27, "Pd 4d": 0.26, "Sb 5s": 0.042, "Sb 5p": 0.38}}, "structure": {"cell": {"a": 4.648, "c": 11.011}, "sites": [["Sr", "2a", 0, 0, 0], ["Pd", "4d", 0, 0.5, 0.25], ["Sb", "4e", 0, 0, 0.3687]], "relaxed_in": "r²SCAN", "starting_structure": "a calculated one from the Materials Project"}, "ground_state": {"method": "r²SCAN", "program": "our DFT code", "energy_above_hull_meV_per_atom": 12, "magnetic_order": "none"}, "notes_on_the_results": {"notes": ["Within 1.5 eV of the Fermi level the density of states, per eV and atom and averaged over about 0.1 eV, is highest (0.78) at −1.20 eV. It stays above half of that from −2.08 to −0.12 eV. Within 1.5 eV of the Fermi level it is lowest (0.23) at +0.85 eV.", "The remaining notes are on the crystal's structure and ground state.", "The crystal lies 12 meV per atom above another structure of this formula, one from the Materials Project in space group P4/nmm."]}, "run_times": {"this_property": ["Our DFT code, r²SCAN single point with density of states, 2 runs (5 atoms, 8×8×8 k-mesh, 15×15×15 k-mesh for the density of states): 22 s each on 4 vCPUs (AMD EPYC).", "Of these, the runs added for the analysis of the shells (methods run: r²SCAN) used 88 vCPU-seconds.", "Of these, the runs added for the analysis of the Fermi level (methods run: r²SCAN) used 88 vCPU-seconds.", "A calculation may also rest on runs that weren't added for it."]}}